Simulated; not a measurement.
{"formula": "MgHgO2", "space_group": "R-3m", "property": "infrared spectrum", "method": {"name": "r²SCAN, from the harmonic vibrations at Γ and the Born charges", "program": "dft", "known_error": "In our tests of r²SCAN on 200 measured infrared and Raman lines of 41 crystals, half of the frequencies were within 1.6% and nine in ten within 7%, soft ones worst, but no intensity was compared with a measurement."}, "notes": ["By symmetry, the optical modes are A1g + Eg, seen in Raman spectra alone; and 2A2u + 2Eu, seen in infrared spectra alone.", "The lines are at their harmonic, transverse frequencies. Stability away from Γ wasn't calculated. Intensities are areas, averaged over directions and for a mole of the formula as it's written. A relative one has the largest as 100, and is null where symmetry forbids the line. Brackets give the direction of the field that is absorbed. Only the main shares of the kinetic energy are given. A line with no motion named may still stretch bonds.", "The values leave out spin–orbit coupling.", "The remaining notes are on the crystal's structure and ground state.", "The gap in r²SCAN is typically 20 to 30% too narrow, by our tests.", "With spin–orbit coupling a gap in r²SCAN is usually too narrow, so it needn't be nearer the real one than the gap without."], "caution": "Some of these results are doubtful; see the notes after them.", "structure": {"cell": {"a": 3.199, "c": 18.041}, "sites": [["Mg", "3a", 0, 0, 0], ["Hg", "3b", 0, 0, 0.5], ["O", "6c", 0, 0, 0.3905]], "relaxed_in": "r²SCAN", "starting_structure": "a calculated one, made by putting other elements into a structure from the Materials Project or the Crystallography Open Database and relaxing it with the learned potential PET-OMat"}, "values": {"infrared_active_lines": 4, "strongest_line_cm-1": 611, "its_intensity_km_per_mol": 951, "total_intensity_km_per_mol": 2069, "highest_polar_longitudinal_frequency_cm-1": 744, "lines": [{"frequency_cm-1": 135, "symmetry": "Eu (⊥ c)", "relative_intensity": 0, "raman_active": false, "kinetic_energy": "Mg 47%, O 32%, Hg 21%"}, {"frequency_cm-1": 265, "symmetry": "Eg", "relative_intensity": null, "raman_active": true, "kinetic_energy": "O 100%"}, {"frequency_cm-1": 365, "symmetry": "A2u (∥ c)", "relative_intensity": 28, "raman_active": false, "kinetic_energy": "Mg 90%"}, {"frequency_cm-1": 373, "symmetry": "Eu (⊥ c)", "relative_intensity": 89, "raman_active": false, "kinetic_energy": "O 56%, Mg 44%"}, {"frequency_cm-1": 611, "symmetry": "A2u (∥ c)", "relative_intensity": 100, "raman_active": false, "kinetic_energy": "O 87%", "motion": "stretches Hg–O"}, {"frequency_cm-1": 682, "symmetry": "A1g", "relative_intensity": null, "raman_active": true, "kinetic_energy": "O 100%", "motion": "stretches Hg–O"}]}, "ground_state": {"method": "r²SCAN", "program": "dft", "energy_above_hull_meV_per_atom": 0, "magnetic_order": "none"}, "notes_on_the_results": {"notes": ["The second strongest line, at 373 cm⁻¹, is 89% as strong as the strongest, so a small error could make them change places.", "The Born charges, as means over directions and each element's atoms, are 2.36 for Mg, 1.29 for Hg and −1.83 for O."]}, "run_times": {"this_property": ["r²SCAN DFPT Γ-point phonons, permittivity and Born charges with their ground state (4 atoms, 338 k-points, 2,704-point k-mesh for the field's response in a reduced basis): 6.8 min on 16 vCPUs (AMD EPYC)."]}}